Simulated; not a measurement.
{"series": "A molecule breaks one of a surface atom's bonds (the etchant: HCl; the proton's relay: none; the atom's end groups: (CH₃); the atom's bonds to the solid: 3; the kind of bond: one to the solid)", "what_changes": "the surface and its site", "about": "These values are gathered from the members' own records, and the series may have further members that aren't given here. A pair of members is compared in the methods that have both. The methods disagree on it if two put it in opposite orders, each by more than any stated margin, and it's otherwise too close to tell if one is within that margin. Signs are counted likewise. A percentage is null where the mean size is within the margin. Agreement between methods doesn't show that they're right.", "quantities": [{"quantity": "the barrier from the lowest earlier minimum on the surface to the saddle, in eV", "methods_and_checks": ["Plane-wave PAW DFT on slabs in VASP 6.6.1, with no zero-point terms. A learned potential proposed the structures, r²SCAN+rVV10 converged them, and any other method is a single point on those. Where 17 saddles from the same search were set against experiments, mostly for small molecules on silicon and metals, r²SCAN+rVV10's energy from the gas was off by 0.38 eV on average (70% of their mean size), and too low in 16. Against seven measured activation energies of eliminations from silanes, halodisilanes and germanes in the gas, r²SCAN+rVV10 with zero-point terms was off by 0.18 eV on average (8%), and missed our mark on the changes between like reactions (0.28 eV off, or about 100% of their mean size). On those molecules ωB97M-V (7%) and CCSD(T) (5%) met our marks. The highest step of one atom's removal didn't predict the measured activation energies of eight whole etches of Si and SiO₂, and missed our mark. Three of those, all by halogens or their atoms, had a stage for which no path to a stable product was found, and the other five were off by 0.8 eV on average (about 80%). These checks, and any counts of repeated searches, are from calculations in our DFT code, another code. The quickest 26 of 28 steps that were searched afresh in both codes had the same sort of outcome, though in one a search found only a part of the path. Their r²SCAN+rVV10 barriers and other energies differed by a mean 0.018 eV (under 2%), and by at most 0.05 eV but for two reaction energies (0.13 and 0.28 eV), whose searches probably found different products. The other 2 weren't compared. RPBE has no dispersion term, so can put a state that dispersion binds, as it does a large adsorbed molecule, far too high. The methods' agreement is therefore also counted without it. A value “on a cluster” is a hybrid's on the slab, corrected to the named method on a cluster that is cut from it, and so isn't independent of that hybrid's."], "members": [{"member": "Ge(100)-(2×1), with one H on each dimer atom; site 1; (*Ge)₂(*GeH)Ge(CH₃); bond to *GeH (a dimer bond)", "r²SCAN+rVV10": 1.23, "HSE06-D3(BJ)": 1.37, "rev-vdW-DF2": 1.14, "RPBE": 1.46, "ωB97M-V on a cluster": 1.48}, {"member": "Ge(110), with one H on each top Ge atom; site 1; (*Ge)(*GeH)₂Ge(CH₃); bond to *GeH (a chain bond)", "note": "Its own record lists a doubt.", "r²SCAN+rVV10": 1.79, "HSE06-D3(BJ)": 1.91, "rev-vdW-DF2": 1.7, "RPBE": 1.96, "ωB97M-V on a cluster": 1.93}, {"member": "Si(100)-(2×1), with one H on each dimer atom; site 1; (*Si)₂(*SiH)Si(CH₃); bond to *SiH (a dimer bond)", "note": "Its own record lists a doubt.", "r²SCAN+rVV10": 1.21, "HSE06-D3(BJ)": 1.35, "rev-vdW-DF2": 1.12, "RPBE": 1.5, "ωB97M-V on a cluster": 1.42}, {"member": "Si(110), with one H on each top Si atom; site 1; (*Si)(*SiH)₂Si(CH₃); bond to *SiH (a chain bond)", "r²SCAN+rVV10": 1.79, "CCSD(T) on a cluster": 2.04, "HSE06-D3(BJ)": 1.94, "rev-vdW-DF2": 1.7, "RPBE": 2.03, "ωB97M-V on a cluster": 1.91}, {"member": "Si(111), with one CH₃ on each top Si atom; site 1; (*Si)₃Si(CH₃); bond to *Si (a back bond)", "r²SCAN+rVV10": 2.09, "CCSD(T) on a cluster": 2.39, "HSE06-D3(BJ)": 2.25, "rev-vdW-DF2": 2.04, "RPBE": 2.83, "ωB97M-V on a cluster": 2.27}, {"member": "Si(111), with one H on each top Si atom; site 1; (*Si)₃Si(CH₃); bond to *Si (a back bond)", "note": "Its own record lists a doubt.", "r²SCAN+rVV10": 1.81, "CCSD(T) on a cluster": 2.11, "HSE06-D3(BJ)": 1.95, "rev-vdW-DF2": 1.68, "RPBE": 2.14, "ωB97M-V on a cluster": 1.99}, {"member": "amorphous SiO₂ with 4.1 Si–CH₃ per nm²; site 1; (*O)₃Si(CH₃); bond to *O (a back bond)", "note": "Only a part of the step has a saddle. Its layer is crowded, and the value includes that strain or its relief."}, {"member": "amorphous SiO₂ with 4.1 Si–CH₃ per nm²; site 3; (*O)₃Si(CH₃); bond to *O (a back bond)", "note": "Its own record lists a doubt. Its layer is crowded, and the value includes that strain or its relief.", "r²SCAN+rVV10": 1.4, "CCSD(T) on a cluster": 1.59, "HSE06-D3(BJ)": 1.44, "rev-vdW-DF2": 1.33, "RPBE": 1.44, "ωB97M-V on a cluster": 1.47}, {"member": "α-cristobalite SiO₂(101) with 4.9 Si–CH₃ per nm²; site 1; (*O)₃Si(CH₃); bond to *O (a back bond)", "r²SCAN+rVV10": 1.59, "CCSD(T) on a cluster": 1.76, "HSE06-D3(BJ)": 1.62, "rev-vdW-DF2": 1.52, "RPBE": 1.74, "ωB97M-V on a cluster": 1.63}, {"member": "α-cristobalite SiO₂(101) with 4.9 single silanols per nm²; site 1; (*O)₃Si(CH₃); bond to *O (a back bond)", "r²SCAN+rVV10": 1.77, "CCSD(T) on a cluster": 1.97, "HSE06-D3(BJ)": 1.8, "rev-vdW-DF2": 1.7, "RPBE": 1.89, "ωB97M-V on a cluster": 1.8}], "agreement": {"margin": 0.03, "all methods but RPBE and ωB97M-V on a cluster and CCSD(T) on a cluster": {"on_each_member's_sign": {"agree": 9, "disagree": 0}, "on_each_pair's_order": {"agree": 29, "disagree": 0, "too_close_to_tell": 7}}, "all methods": {"on_each_member's_sign": {"agree": 9, "disagree": 0}, "on_each_pair's_order": {"agree": 27, "disagree": 2, "too_close_to_tell": 7}}, "HSE06-D3(BJ) against r²SCAN+rVV10": {"on_each_member's_sign": {"agree": 9, "disagree": 0}, "on_each_pair's_order": {"agree": 30, "disagree": 0, "too_close_to_tell": 6}, "mean_difference": 0.106, "mean_absolute_difference_as_percent_of_the_mean_size": 6.5, "mean_absolute_difference_in_changes_between_members_as_percent_of_their_mean_size": 17.6}, "rev-vdW-DF2 against r²SCAN+rVV10": {"on_each_member's_sign": {"agree": 9, "disagree": 0}, "on_each_pair's_order": {"agree": 29, "disagree": 0, "too_close_to_tell": 7}, "mean_difference": -0.0833, "mean_absolute_difference_as_percent_of_the_mean_size": 5.1, "mean_absolute_difference_in_changes_between_members_as_percent_of_their_mean_size": 7.1}, "RPBE against r²SCAN+rVV10": {"on_each_member's_sign": {"agree": 9, "disagree": 0}, "on_each_pair's_order": {"agree": 28, "disagree": 1, "too_close_to_tell": 7}, "mean_difference": 0.257, "mean_absolute_difference_as_percent_of_the_mean_size": 15.7, "mean_absolute_difference_in_changes_between_members_as_percent_of_their_mean_size": 60.6}, "ωB97M-V on a cluster against r²SCAN+rVV10": {"on_each_member's_sign": {"agree": 9, "disagree": 0}, "on_each_pair's_order": {"agree": 29, "disagree": 0, "too_close_to_tell": 7}, "mean_difference": 0.136, "mean_absolute_difference_as_percent_of_the_mean_size": 8.3, "mean_absolute_difference_in_changes_between_members_as_percent_of_their_mean_size": 26.8}, "CCSD(T) on a cluster against r²SCAN+rVV10": {"on_each_member's_sign": {"agree": 6, "disagree": 0}, "on_each_pair's_order": {"agree": 13, "disagree": 0, "too_close_to_tell": 2}, "mean_difference": 0.235, "mean_absolute_difference_as_percent_of_the_mean_size": 13.5, "mean_absolute_difference_in_changes_between_members_as_percent_of_their_mean_size": 24.9}}}, {"quantity": "the largest rise on the whole way from the reactants to the products, any desorption included, in eV", "methods_and_checks": ["Plane-wave PAW DFT on slabs in VASP 6.6.1, with no zero-point terms. A learned potential proposed the structures, r²SCAN+rVV10 converged them, and any other method is a single point on those. Where 17 saddles from the same search were set against experiments, mostly for small molecules on silicon and metals, r²SCAN+rVV10's energy from the gas was off by 0.38 eV on average (70% of their mean size), and too low in 16. Against seven measured activation energies of eliminations from silanes, halodisilanes and germanes in the gas, r²SCAN+rVV10 with zero-point terms was off by 0.18 eV on average (8%), and missed our mark on the changes between like reactions (0.28 eV off, or about 100% of their mean size). On those molecules ωB97M-V (7%) and CCSD(T) (5%) met our marks. The highest step of one atom's removal didn't predict the measured activation energies of eight whole etches of Si and SiO₂, and missed our mark. Three of those, all by halogens or their atoms, had a stage for which no path to a stable product was found, and the other five were off by 0.8 eV on average (about 80%). These checks, and any counts of repeated searches, are from calculations in our DFT code, another code. The quickest 26 of 28 steps that were searched afresh in both codes had the same sort of outcome, though in one a search found only a part of the path. Their r²SCAN+rVV10 barriers and other energies differed by a mean 0.018 eV (under 2%), and by at most 0.05 eV but for two reaction energies (0.13 and 0.28 eV), whose searches probably found different products. The other 2 weren't compared. RPBE has no dispersion term, so can put a state that dispersion binds, as it does a large adsorbed molecule, far too high. The methods' agreement is therefore also counted without it. A value “on a cluster” is a hybrid's on the slab, corrected to the named method on a cluster that is cut from it, and so isn't independent of that hybrid's."], "members": [{"member": "Ge(100)-(2×1), with one H on each dimer atom; site 1; (*Ge)₂(*GeH)Ge(CH₃); bond to *GeH (a dimer bond)", "r²SCAN+rVV10": 1.23, "HSE06-D3(BJ)": 1.37, "rev-vdW-DF2": 1.14, "RPBE": 1.52, "ωB97M-V on a cluster": 1.48}, {"member": "Ge(110), with one H on each top Ge atom; site 1; (*Ge)(*GeH)₂Ge(CH₃); bond to *GeH (a chain bond)", "note": "Its own record lists a doubt.", "r²SCAN+rVV10": 1.79, "HSE06-D3(BJ)": 1.91, "rev-vdW-DF2": 1.7, "RPBE": 2.03, "ωB97M-V on a cluster": 1.93}, {"member": "Si(100)-(2×1), with one H on each dimer atom; site 1; (*Si)₂(*SiH)Si(CH₃); bond to *SiH (a dimer bond)", "note": "Its own record lists a doubt.", "r²SCAN+rVV10": 1.21, "HSE06-D3(BJ)": 1.35, "rev-vdW-DF2": 1.12, "RPBE": 1.56, "ωB97M-V on a cluster": 1.42}, {"member": "Si(110), with one H on each top Si atom; site 1; (*Si)(*SiH)₂Si(CH₃); bond to *SiH (a chain bond)", "r²SCAN+rVV10": 1.79, "CCSD(T) on a cluster": 2.04, "HSE06-D3(BJ)": 1.94, "rev-vdW-DF2": 1.7, "RPBE": 2.07, "ωB97M-V on a cluster": 1.91}, {"member": "Si(111), with one CH₃ on each top Si atom; site 1; (*Si)₃Si(CH₃); bond to *Si (a back bond)", "r²SCAN+rVV10": 2.09, "CCSD(T) on a cluster": 2.39, "HSE06-D3(BJ)": 2.25, "rev-vdW-DF2": 2.04, "RPBE": 2.83, "ωB97M-V on a cluster": 2.27}, {"member": "Si(111), with one H on each top Si atom; site 1; (*Si)₃Si(CH₃); bond to *Si (a back bond)", "note": "Its own record lists a doubt.", "r²SCAN+rVV10": 1.81, "CCSD(T) on a cluster": 2.11, "HSE06-D3(BJ)": 1.95, "rev-vdW-DF2": 1.68, "RPBE": 2.17, "ωB97M-V on a cluster": 1.99}, {"member": "amorphous SiO₂ with 4.1 Si–CH₃ per nm²; site 1; (*O)₃Si(CH₃); bond to *O (a back bond)", "note": "Only a part of the step has a saddle. Its layer is crowded, and the value includes that strain or its relief."}, {"member": "amorphous SiO₂ with 4.1 Si–CH₃ per nm²; site 3; (*O)₃Si(CH₃); bond to *O (a back bond)", "note": "Its own record lists a doubt. Its layer is crowded, and the value includes that strain or its relief.", "r²SCAN+rVV10": 1.4, "CCSD(T) on a cluster": 1.59, "HSE06-D3(BJ)": 1.44, "rev-vdW-DF2": 1.33, "RPBE": 1.44, "ωB97M-V on a cluster": 1.47}, {"member": "α-cristobalite SiO₂(101) with 4.9 Si–CH₃ per nm²; site 1; (*O)₃Si(CH₃); bond to *O (a back bond)", "r²SCAN+rVV10": 1.59, "CCSD(T) on a cluster": 1.76, "HSE06-D3(BJ)": 1.62, "rev-vdW-DF2": 1.52, "RPBE": 1.74, "ωB97M-V on a cluster": 1.63}, {"member": "α-cristobalite SiO₂(101) with 4.9 single silanols per nm²; site 1; (*O)₃Si(CH₃); bond to *O (a back bond)", "r²SCAN+rVV10": 1.77, "CCSD(T) on a cluster": 1.97, "HSE06-D3(BJ)": 1.8, "rev-vdW-DF2": 1.7, "RPBE": 1.89, "ωB97M-V on a cluster": 1.8}], "agreement": {"margin": 0.03, "all methods but RPBE and ωB97M-V on a cluster and CCSD(T) on a cluster": {"on_each_member's_sign": {"agree": 9, "disagree": 0}, "on_each_pair's_order": {"agree": 29, "disagree": 0, "too_close_to_tell": 7}}, "all methods": {"on_each_member's_sign": {"agree": 9, "disagree": 0}, "on_each_pair's_order": {"agree": 27, "disagree": 3, "too_close_to_tell": 6}}, "HSE06-D3(BJ) against r²SCAN+rVV10": {"on_each_member's_sign": {"agree": 9, "disagree": 0}, "on_each_pair's_order": {"agree": 30, "disagree": 0, "too_close_to_tell": 6}, "mean_difference": 0.106, "mean_absolute_difference_as_percent_of_the_mean_size": 6.5, "mean_absolute_difference_in_changes_between_members_as_percent_of_their_mean_size": 17.6}, "rev-vdW-DF2 against r²SCAN+rVV10": {"on_each_member's_sign": {"agree": 9, "disagree": 0}, "on_each_pair's_order": {"agree": 29, "disagree": 0, "too_close_to_tell": 7}, "mean_difference": -0.0833, "mean_absolute_difference_as_percent_of_the_mean_size": 5.1, "mean_absolute_difference_in_changes_between_members_as_percent_of_their_mean_size": 7.1}, "RPBE against r²SCAN+rVV10": {"on_each_member's_sign": {"agree": 9, "disagree": 0}, "on_each_pair's_order": {"agree": 28, "disagree": 2, "too_close_to_tell": 6}, "mean_difference": 0.286, "mean_absolute_difference_as_percent_of_the_mean_size": 17.5, "mean_absolute_difference_in_changes_between_members_as_percent_of_their_mean_size": 63.6}, "ωB97M-V on a cluster against r²SCAN+rVV10": {"on_each_member's_sign": {"agree": 9, "disagree": 0}, "on_each_pair's_order": {"agree": 29, "disagree": 0, "too_close_to_tell": 7}, "mean_difference": 0.136, "mean_absolute_difference_as_percent_of_the_mean_size": 8.3, "mean_absolute_difference_in_changes_between_members_as_percent_of_their_mean_size": 26.8}, "CCSD(T) on a cluster against r²SCAN+rVV10": {"on_each_member's_sign": {"agree": 6, "disagree": 0}, "on_each_pair's_order": {"agree": 13, "disagree": 0, "too_close_to_tell": 2}, "mean_difference": 0.235, "mean_absolute_difference_as_percent_of_the_mean_size": 13.5, "mean_absolute_difference_in_changes_between_members_as_percent_of_their_mean_size": 24.9}}}, {"quantity": "the saddle's energy from the gas, in eV", "methods_and_checks": ["Plane-wave PAW DFT on slabs in VASP 6.6.1, with no zero-point terms. A learned potential proposed the structures, r²SCAN+rVV10 converged them, and any other method is a single point on those. Where 17 saddles from the same search were set against experiments, mostly for small molecules on silicon and metals, r²SCAN+rVV10's energy from the gas was off by 0.38 eV on average (70% of their mean size), and too low in 16. Against seven measured activation energies of eliminations from silanes, halodisilanes and germanes in the gas, r²SCAN+rVV10 with zero-point terms was off by 0.18 eV on average (8%), and missed our mark on the changes between like reactions (0.28 eV off, or about 100% of their mean size). On those molecules ωB97M-V (7%) and CCSD(T) (5%) met our marks. The highest step of one atom's removal didn't predict the measured activation energies of eight whole etches of Si and SiO₂, and missed our mark. Three of those, all by halogens or their atoms, had a stage for which no path to a stable product was found, and the other five were off by 0.8 eV on average (about 80%). These checks, and any counts of repeated searches, are from calculations in our DFT code, another code. The quickest 26 of 28 steps that were searched afresh in both codes had the same sort of outcome, though in one a search found only a part of the path. Their r²SCAN+rVV10 barriers and other energies differed by a mean 0.018 eV (under 2%), and by at most 0.05 eV but for two reaction energies (0.13 and 0.28 eV), whose searches probably found different products. The other 2 weren't compared. RPBE has no dispersion term, so can put a state that dispersion binds, as it does a large adsorbed molecule, far too high. The methods' agreement is therefore also counted without it. A value “on a cluster” is a hybrid's on the slab, corrected to the named method on a cluster that is cut from it, and so isn't independent of that hybrid's."], "members": [{"member": "Ge(100)-(2×1), with one H on each dimer atom; site 1; (*Ge)₂(*GeH)Ge(CH₃); bond to *GeH (a dimer bond)", "r²SCAN+rVV10": 1.06, "HSE06-D3(BJ)": 1.18, "rev-vdW-DF2": 0.97, "RPBE": 1.52, "ωB97M-V on a cluster": 1.34}, {"member": "Ge(110), with one H on each top Ge atom; site 1; (*Ge)(*GeH)₂Ge(CH₃); bond to *GeH (a chain bond)", "note": "Its own record lists a doubt.", "r²SCAN+rVV10": 1.64, "HSE06-D3(BJ)": 1.74, "rev-vdW-DF2": 1.55, "RPBE": 2.03, "ωB97M-V on a cluster": 1.8}, {"member": "Si(100)-(2×1), with one H on each dimer atom; site 1; (*Si)₂(*SiH)Si(CH₃); bond to *SiH (a dimer bond)", "note": "Its own record lists a doubt.", "r²SCAN+rVV10": 1.05, "HSE06-D3(BJ)": 1.17, "rev-vdW-DF2": 0.96, "RPBE": 1.56, "ωB97M-V on a cluster": 1.28}, {"member": "Si(110), with one H on each top Si atom; site 1; (*Si)(*SiH)₂Si(CH₃); bond to *SiH (a chain bond)", "r²SCAN+rVV10": 1.63, "CCSD(T) on a cluster": 1.89, "HSE06-D3(BJ)": 1.74, "rev-vdW-DF2": 1.53, "RPBE": 2.07, "ωB97M-V on a cluster": 1.75}, {"member": "Si(111), with one CH₃ on each top Si atom; site 1; (*Si)₃Si(CH₃); bond to *Si (a back bond)", "r²SCAN+rVV10": 1.95, "CCSD(T) on a cluster": 2.27, "HSE06-D3(BJ)": 2.1, "rev-vdW-DF2": 1.9, "RPBE": 2.86, "ωB97M-V on a cluster": 2.14}, {"member": "Si(111), with one H on each top Si atom; site 1; (*Si)₃Si(CH₃); bond to *Si (a back bond)", "note": "Its own record lists a doubt.", "r²SCAN+rVV10": 1.66, "CCSD(T) on a cluster": 1.96, "HSE06-D3(BJ)": 1.76, "rev-vdW-DF2": 1.52, "RPBE": 2.17, "ωB97M-V on a cluster": 1.84}, {"member": "amorphous SiO₂ with 4.1 Si–CH₃ per nm²; site 1; (*O)₃Si(CH₃); bond to *O (a back bond)", "note": "Only a part of the step has a saddle. Its layer is crowded, and the value includes that strain or its relief."}, {"member": "amorphous SiO₂ with 4.1 Si–CH₃ per nm²; site 3; (*O)₃Si(CH₃); bond to *O (a back bond)", "note": "Its own record lists a doubt. Its layer is crowded, and the value includes that strain or its relief.", "r²SCAN+rVV10": 1.03, "CCSD(T) on a cluster": 1.23, "HSE06-D3(BJ)": 1.04, "rev-vdW-DF2": 0.96, "RPBE": 1.4, "ωB97M-V on a cluster": 1.1}, {"member": "α-cristobalite SiO₂(101) with 4.9 Si–CH₃ per nm²; site 1; (*O)₃Si(CH₃); bond to *O (a back bond)", "r²SCAN+rVV10": 1.27, "CCSD(T) on a cluster": 1.44, "HSE06-D3(BJ)": 1.28, "rev-vdW-DF2": 1.2, "RPBE": 1.77, "ωB97M-V on a cluster": 1.3}, {"member": "α-cristobalite SiO₂(101) with 4.9 single silanols per nm²; site 1; (*O)₃Si(CH₃); bond to *O (a back bond)", "r²SCAN+rVV10": 1.3, "CCSD(T) on a cluster": 1.51, "HSE06-D3(BJ)": 1.33, "rev-vdW-DF2": 1.25, "RPBE": 1.79, "ωB97M-V on a cluster": 1.35}], "agreement": {"margin": 0.03, "all methods but RPBE and ωB97M-V on a cluster and CCSD(T) on a cluster": {"on_each_member's_sign": {"agree": 9, "disagree": 0}, "on_each_pair's_order": {"agree": 29, "disagree": 0, "too_close_to_tell": 7}}, "all methods": {"on_each_member's_sign": {"agree": 9, "disagree": 0}, "on_each_pair's_order": {"agree": 26, "disagree": 3, "too_close_to_tell": 7}}, "HSE06-D3(BJ) against r²SCAN+rVV10": {"on_each_member's_sign": {"agree": 9, "disagree": 0}, "on_each_pair's_order": {"agree": 29, "disagree": 0, "too_close_to_tell": 7}, "mean_difference": 0.0833, "mean_absolute_difference_as_percent_of_the_mean_size": 6.0, "mean_absolute_difference_in_changes_between_members_as_percent_of_their_mean_size": 15.4}, "rev-vdW-DF2 against r²SCAN+rVV10": {"on_each_member's_sign": {"agree": 9, "disagree": 0}, "on_each_pair's_order": {"agree": 29, "disagree": 0, "too_close_to_tell": 7}, "mean_difference": -0.0833, "mean_absolute_difference_as_percent_of_the_mean_size": 6.0, "mean_absolute_difference_in_changes_between_members_as_percent_of_their_mean_size": 8.1}, "RPBE against r²SCAN+rVV10": {"on_each_member's_sign": {"agree": 9, "disagree": 0}, "on_each_pair's_order": {"agree": 29, "disagree": 0, "too_close_to_tell": 7}, "mean_difference": 0.509, "mean_absolute_difference_as_percent_of_the_mean_size": 36.4, "mean_absolute_difference_in_changes_between_members_as_percent_of_their_mean_size": 38.4}, "ωB97M-V on a cluster against r²SCAN+rVV10": {"on_each_member's_sign": {"agree": 9, "disagree": 0}, "on_each_pair's_order": {"agree": 26, "disagree": 1, "too_close_to_tell": 9}, "mean_difference": 0.146, "mean_absolute_difference_as_percent_of_the_mean_size": 10.4, "mean_absolute_difference_in_changes_between_members_as_percent_of_their_mean_size": 26.2}, "CCSD(T) on a cluster against r²SCAN+rVV10": {"on_each_member's_sign": {"agree": 6, "disagree": 0}, "on_each_pair's_order": {"agree": 13, "disagree": 0, "too_close_to_tell": 2}, "mean_difference": 0.243, "mean_absolute_difference_as_percent_of_the_mean_size": 16.5, "mean_absolute_difference_in_changes_between_members_as_percent_of_their_mean_size": 18.0}}}, {"quantity": "the adsorption energy, in eV", "methods_and_checks": ["Plane-wave PAW DFT on slabs in VASP 6.6.1, with no zero-point terms. A learned potential proposed the structures, r²SCAN+rVV10 converged them, and any other method is a single point on those. Where 17 saddles from the same search were set against experiments, mostly for small molecules on silicon and metals, r²SCAN+rVV10's energy from the gas was off by 0.38 eV on average (70% of their mean size), and too low in 16. Against seven measured activation energies of eliminations from silanes, halodisilanes and germanes in the gas, r²SCAN+rVV10 with zero-point terms was off by 0.18 eV on average (8%), and missed our mark on the changes between like reactions (0.28 eV off, or about 100% of their mean size). On those molecules ωB97M-V (7%) and CCSD(T) (5%) met our marks. The highest step of one atom's removal didn't predict the measured activation energies of eight whole etches of Si and SiO₂, and missed our mark. Three of those, all by halogens or their atoms, had a stage for which no path to a stable product was found, and the other five were off by 0.8 eV on average (about 80%). These checks, and any counts of repeated searches, are from calculations in our DFT code, another code. The quickest 26 of 28 steps that were searched afresh in both codes had the same sort of outcome, though in one a search found only a part of the path. Their r²SCAN+rVV10 barriers and other energies differed by a mean 0.018 eV (under 2%), and by at most 0.05 eV but for two reaction energies (0.13 and 0.28 eV), whose searches probably found different products. The other 2 weren't compared. RPBE has no dispersion term, so can put a state that dispersion binds, as it does a large adsorbed molecule, far too high. The methods' agreement is therefore also counted without it. A value “on a cluster” is a hybrid's on the slab, corrected to the named method on a cluster that is cut from it, and so isn't independent of that hybrid's."], "members": [{"member": "Ge(100)-(2×1), with one H on each dimer atom; site 1; (*Ge)₂(*GeH)Ge(CH₃); bond to *GeH (a dimer bond)", "r²SCAN+rVV10": -0.16, "HSE06-D3(BJ)": -0.2, "rev-vdW-DF2": -0.17, "RPBE": 0.06, "ωB97M-V on a cluster": -0.15}, {"member": "Ge(110), with one H on each top Ge atom; site 1; (*Ge)(*GeH)₂Ge(CH₃); bond to *GeH (a chain bond)", "note": "Its own record lists a doubt.", "r²SCAN+rVV10": -0.16, "HSE06-D3(BJ)": -0.17, "rev-vdW-DF2": -0.16, "RPBE": 0.07, "ωB97M-V on a cluster": -0.13}, {"member": "Si(100)-(2×1), with one H on each dimer atom; site 1; (*Si)₂(*SiH)Si(CH₃); bond to *SiH (a dimer bond)", "note": "Its own record lists a doubt.", "r²SCAN+rVV10": -0.16, "HSE06-D3(BJ)": -0.18, "rev-vdW-DF2": -0.16, "RPBE": 0.06, "ωB97M-V on a cluster": -0.14}, {"member": "Si(110), with one H on each top Si atom; site 1; (*Si)(*SiH)₂Si(CH₃); bond to *SiH (a chain bond)", "r²SCAN+rVV10": -0.16, "CCSD(T) on a cluster": -0.15, "HSE06-D3(BJ)": -0.2, "rev-vdW-DF2": -0.18, "RPBE": 0.03, "ωB97M-V on a cluster": -0.15}, {"member": "Si(111), with one CH₃ on each top Si atom; site 1; (*Si)₃Si(CH₃); bond to *Si (a back bond)", "r²SCAN+rVV10": -0.15, "CCSD(T) on a cluster": -0.13, "HSE06-D3(BJ)": -0.15, "rev-vdW-DF2": -0.13, "RPBE": 0.03, "ωB97M-V on a cluster": -0.12}, {"member": "Si(111), with one H on each top Si atom; site 1; (*Si)₃Si(CH₃); bond to *Si (a back bond)", "note": "Its own record lists a doubt.", "r²SCAN+rVV10": -0.14, "CCSD(T) on a cluster": -0.15, "HSE06-D3(BJ)": -0.19, "rev-vdW-DF2": -0.16, "RPBE": 0.03, "ωB97M-V on a cluster": -0.15}, {"member": "amorphous SiO₂ with 4.1 Si–CH₃ per nm²; site 1; (*O)₃Si(CH₃); bond to *O (a back bond)", "note": "Its own record lists a doubt. Its layer is crowded, and the value includes that strain or its relief.", "r²SCAN+rVV10": -0.32, "CCSD(T) on a cluster": -0.3, "HSE06-D3(BJ)": -0.33, "rev-vdW-DF2": -0.31, "RPBE": -0.04, "ωB97M-V on a cluster": -0.3}, {"member": "amorphous SiO₂ with 4.1 Si–CH₃ per nm²; site 3; (*O)₃Si(CH₃); bond to *O (a back bond)", "note": "Its own record lists a doubt. Its layer is crowded, and the value includes that strain or its relief.", "r²SCAN+rVV10": -0.37, "CCSD(T) on a cluster": -0.36, "HSE06-D3(BJ)": -0.4, "rev-vdW-DF2": -0.37, "RPBE": -0.04, "ωB97M-V on a cluster": -0.37}, {"member": "α-cristobalite SiO₂(101) with 4.9 Si–CH₃ per nm²; site 1; (*O)₃Si(CH₃); bond to *O (a back bond)", "r²SCAN+rVV10": -0.33, "CCSD(T) on a cluster": -0.33, "HSE06-D3(BJ)": -0.33, "rev-vdW-DF2": -0.32, "RPBE": 0.03, "ωB97M-V on a cluster": -0.33}, {"member": "α-cristobalite SiO₂(101) with 4.9 single silanols per nm²; site 1; (*O)₃Si(CH₃); bond to *O (a back bond)", "r²SCAN+rVV10": -0.48, "CCSD(T) on a cluster": -0.45, "HSE06-D3(BJ)": -0.47, "rev-vdW-DF2": -0.44, "RPBE": -0.1, "ωB97M-V on a cluster": -0.45}], "agreement": {"margin": 0.03, "all methods but RPBE and ωB97M-V on a cluster and CCSD(T) on a cluster": {"on_each_member's_sign": {"agree": 10, "disagree": 0}, "on_each_pair's_order": {"agree": 29, "disagree": 0, "too_close_to_tell": 16}}, "all methods": {"on_each_member's_sign": {"agree": 3, "disagree": 3, "too_close_to_tell": 4}, "on_each_pair's_order": {"agree": 22, "disagree": 0, "too_close_to_tell": 23}}, "HSE06-D3(BJ) against r²SCAN+rVV10": {"on_each_member's_sign": {"agree": 10, "disagree": 0}, "on_each_pair's_order": {"agree": 29, "disagree": 0, "too_close_to_tell": 16}, "mean_difference": -0.019, "mean_absolute_difference_as_percent_of_the_mean_size": 8.6, "mean_absolute_difference_in_changes_between_members_as_percent_of_their_mean_size": 18.4}, "rev-vdW-DF2 against r²SCAN+rVV10": {"on_each_member's_sign": {"agree": 10, "disagree": 0}, "on_each_pair's_order": {"agree": 29, "disagree": 0, "too_close_to_tell": 16}, "mean_difference": 0.003, "mean_absolute_difference_as_percent_of_the_mean_size": 5.3, "mean_absolute_difference_in_changes_between_members_as_percent_of_their_mean_size": 16.0}, "RPBE against r²SCAN+rVV10": {"on_each_member's_sign": {"agree": 3, "disagree": 3, "too_close_to_tell": 4}, "on_each_pair's_order": {"agree": 23, "disagree": 0, "too_close_to_tell": 22}, "mean_difference": 0.256, "mean_absolute_difference_as_percent_of_the_mean_size": 105.3, "mean_absolute_difference_in_changes_between_members_as_percent_of_their_mean_size": 68.1}, "ωB97M-V on a cluster against r²SCAN+rVV10": {"on_each_member's_sign": {"agree": 10, "disagree": 0}, "on_each_pair's_order": {"agree": 29, "disagree": 0, "too_close_to_tell": 16}, "mean_difference": 0.014, "mean_absolute_difference_as_percent_of_the_mean_size": 6.6, "mean_absolute_difference_in_changes_between_members_as_percent_of_their_mean_size": 12.8}, "CCSD(T) on a cluster against r²SCAN+rVV10": {"on_each_member's_sign": {"agree": 7, "disagree": 0}, "on_each_pair's_order": {"agree": 16, "disagree": 0, "too_close_to_tell": 5}, "mean_difference": 0.0114, "mean_absolute_difference_as_percent_of_the_mean_size": 5.1, "mean_absolute_difference_in_changes_between_members_as_percent_of_their_mean_size": 10.4}}}, {"quantity": "the reaction energy, in eV", "methods_and_checks": ["Plane-wave PAW DFT on slabs in VASP 6.6.1, with no zero-point terms. A learned potential proposed the structures, r²SCAN+rVV10 converged them, and any other method is a single point on those. Where 17 saddles from the same search were set against experiments, mostly for small molecules on silicon and metals, r²SCAN+rVV10's energy from the gas was off by 0.38 eV on average (70% of their mean size), and too low in 16. Against seven measured activation energies of eliminations from silanes, halodisilanes and germanes in the gas, r²SCAN+rVV10 with zero-point terms was off by 0.18 eV on average (8%), and missed our mark on the changes between like reactions (0.28 eV off, or about 100% of their mean size). On those molecules ωB97M-V (7%) and CCSD(T) (5%) met our marks. The highest step of one atom's removal didn't predict the measured activation energies of eight whole etches of Si and SiO₂, and missed our mark. Three of those, all by halogens or their atoms, had a stage for which no path to a stable product was found, and the other five were off by 0.8 eV on average (about 80%). These checks, and any counts of repeated searches, are from calculations in our DFT code, another code. The quickest 26 of 28 steps that were searched afresh in both codes had the same sort of outcome, though in one a search found only a part of the path. Their r²SCAN+rVV10 barriers and other energies differed by a mean 0.018 eV (under 2%), and by at most 0.05 eV but for two reaction energies (0.13 and 0.28 eV), whose searches probably found different products. The other 2 weren't compared. RPBE has no dispersion term, so can put a state that dispersion binds, as it does a large adsorbed molecule, far too high. The methods' agreement is therefore also counted without it. A value “on a cluster” is a hybrid's on the slab, corrected to the named method on a cluster that is cut from it, and so isn't independent of that hybrid's."], "members": [{"member": "Ge(100)-(2×1), with one H on each dimer atom; site 1; (*Ge)₂(*GeH)Ge(CH₃); bond to *GeH (a dimer bond)", "r²SCAN+rVV10": -0.43, "HSE06-D3(BJ)": -0.44, "rev-vdW-DF2": -0.37, "RPBE": 0.28, "ωB97M-V on a cluster": -0.51}, {"member": "Ge(110), with one H on each top Ge atom; site 1; (*Ge)(*GeH)₂Ge(CH₃); bond to *GeH (a chain bond)", "note": "Its own record lists a doubt. It's to the lowest product found. The path's own is +1.29 eV in r²SCAN+rVV10.", "r²SCAN+rVV10": 0.95, "HSE06-D3(BJ)": 0.98, "rev-vdW-DF2": 0.97, "RPBE": 1.61}, {"member": "Si(100)-(2×1), with one H on each dimer atom; site 1; (*Si)₂(*SiH)Si(CH₃); bond to *SiH (a dimer bond)", "note": "Its own record lists a doubt.", "r²SCAN+rVV10": -0.69, "HSE06-D3(BJ)": -0.68, "rev-vdW-DF2": -0.63, "RPBE": 0.08, "ωB97M-V on a cluster": -0.81}, {"member": "Si(110), with one H on each top Si atom; site 1; (*Si)(*SiH)₂Si(CH₃); bond to *SiH (a chain bond)", "note": "It's to the lowest product found, which is at another bond or site than the path. The path's own is +1.23 eV in r²SCAN+rVV10.", "r²SCAN+rVV10": 0.82, "HSE06-D3(BJ)": 0.81, "rev-vdW-DF2": 0.81, "RPBE": 1.5}, {"member": "Si(111), with one CH₃ on each top Si atom; site 1; (*Si)₃Si(CH₃); bond to *Si (a back bond)", "r²SCAN+rVV10": 0.94, "CCSD(T) on a cluster": 1.01, "HSE06-D3(BJ)": 0.99, "rev-vdW-DF2": 0.95, "RPBE": 1.94, "ωB97M-V on a cluster": 0.86}, {"member": "Si(111), with one H on each top Si atom; site 1; (*Si)₃Si(CH₃); bond to *Si (a back bond)", "note": "Its own record lists a doubt.", "r²SCAN+rVV10": 0.24, "CCSD(T) on a cluster": 0.28, "HSE06-D3(BJ)": 0.27, "rev-vdW-DF2": 0.24, "ωB97M-V on a cluster": 0.13}, {"member": "amorphous SiO₂ with 4.1 Si–CH₃ per nm²; site 1; (*O)₃Si(CH₃); bond to *O (a back bond)", "note": "Its own record lists a doubt. Its layer is crowded, and the value includes that strain or its relief. It's to the lowest product found, which is at another bond or site than the path. The path's own is +0.61 eV in r²SCAN+rVV10.", "r²SCAN+rVV10": -1.59, "HSE06-D3(BJ)": -1.63, "rev-vdW-DF2": -1.55, "RPBE": -1.43}, {"member": "amorphous SiO₂ with 4.1 Si–CH₃ per nm²; site 3; (*O)₃Si(CH₃); bond to *O (a back bond)", "note": "Its own record lists a doubt. Its layer is crowded, and the value includes that strain or its relief. It's to the lowest product found, which is at another bond or site than the path. The path's own is -1.03 eV in r²SCAN+rVV10. r²SCAN+rVV10 chose that product, and in RPBE the record's other one is lower.", "r²SCAN+rVV10": -1.16, "HSE06-D3(BJ)": -1.23, "rev-vdW-DF2": -1.18}, {"member": "α-cristobalite SiO₂(101) with 4.9 Si–CH₃ per nm²; site 1; (*O)₃Si(CH₃); bond to *O (a back bond)", "note": "It's to the lowest product found, which is at another bond or site than the path. The path's own is +0.63 eV in r²SCAN+rVV10.", "r²SCAN+rVV10": 0.06, "HSE06-D3(BJ)": 0.11, "rev-vdW-DF2": 0.08, "RPBE": 0.63}, {"member": "α-cristobalite SiO₂(101) with 4.9 single silanols per nm²; site 1; (*O)₃Si(CH₃); bond to *O (a back bond)", "note": "It's to the lowest product found. The path's own is +0.11 eV in r²SCAN+rVV10.", "r²SCAN+rVV10": 0.03, "HSE06-D3(BJ)": 0.07, "rev-vdW-DF2": 0.05, "RPBE": 0.57}]}]}